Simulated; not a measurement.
{"formula": "LaMg5Ga2", "space_group": "Immm", "property": "relaxed structure and formation energy", "method": {"name": "r²SCAN", "program": "dft", "known_error": "On alloys and other crystals with few anions or none in our tests, it missed measured formation enthalpies by 0.05 eV per atom and volumes by 1.5% on average. Its competing phases and elements may have used any of our builds. Put on one zero, their energies agreed within 0.13 meV per atom in nine of ten, but about one magnetic run in fifty ended in another state."}, "notes": ["A learned potential took the relaxation's first steps, and DFT finished it. No distortion of lower symmetry was looked for, except any that an order of spins or orbitals brings, so the crystal may be unstable against one.", "The hull is built from a list of measured and predicted phases of these elements, in the same method. Most of those were relaxed by a learned potential and then loosely by DFT, which in a few left the potential's cell as it was.", "The states at the Fermi level are averaged over about 0.1 eV.", "A label such as Mg1 counts that element's sites, in the structure's order.", "The formation energy is relative to double hcp La, hcp Mg and α-Ga.", "Our list of phases has no other structure of this formula, so none was compared."], "structure": {"cell": {"a": 4.365, "b": 8.179, "c": 10.327}, "sites": [["La", "2a", 0, 0, 0], ["Mg", "2d", 0.5, 0, 0.5], ["Mg", "8l", 0, 0.1823, 0.3441], ["Ga", "4j", 0.5, 0, 0.2317]], "relaxed_in": "r²SCAN", "before_relaxation": {"source": "a calculated one from the Alexandria database", "space_group": "Immm", "cell": {"a": 4.365, "b": 8.223, "c": 10.379}, "sites": [["La", "2a", 0, 0, 0], ["Mg", "2d", 0.5, 0, 0.5], ["Mg", "8l", 0, 0.1828, 0.3457], ["Ga", "4j", 0.5, 0, 0.2306]]}}, "values": {"formation_energy_eV_per_atom": -0.298, "energy_above_hull_meV_per_atom": 29, "cohesive_energy_eV_per_atom": 2.57, "band_gap_eV": 0.0, "states_at_fermi_level_per_eV_per_atom": 0.36, "unenhanced_sommerfeld_coefficient_mJ_per_K2_per_mol_of_atoms": 0.84, "density_g_per_cm3": 3.6, "volume_Å3_per_atom": 23.05, "magnetic_order": "none", "dimensions_of_bonding": 3, "is_polar": false, "nearest_neighbours_Å": {"Mg–Ga": 2.71, "La–Ga": 3.24}, "neighbours": {"La": "4 Ga at 3.24 Å and 12 Mg (8 at 3.76 and 4 at 3.85 Å)", "Mg1": "2 Ga at 2.77 Å (180° apart) and 8 Mg at 3.09 Å", "Mg2": "3 Ga (1 at 2.71 and 2 at 2.89 Å), 6 Mg at 2.98 to 3.22 Å and 3 La (2 at 3.76 and 1 at 3.85 Å)", "Ga": "7 Mg (2 at 2.71, 1 at 2.77 and 4 at 2.89 Å) and 2 La at 3.24 Å"}, "lowest_mixture_of_other_formulas": [{"formula": "LaMg2Ga2", "space_group": "I4/mmm", "share_of_atoms": 0.625, "formation_energy_eV_per_atom": -0.523, "structure_is_from": "OQMD"}, {"formula": "Mg", "share_of_atoms": 0.375}], "energy_above_that_mixture_meV_per_atom": 29}, "notes_on_the_results": {"notes": ["The relaxed crystal is itself among the listed phases, one from Alexandria.", "No lower state came from starting with parallel or opposed spins."]}, "run_times": {"relaxation_and_ground_state": ["The learned potential PET-MAD, first guess at the structure, which DFT may not use (8 atoms): 18 s on 4 vCPUs (AMD EPYC).", "r²SCAN single point, 9 runs: from 6 s (8 atoms, 256 k-points, light settings) to 56 s (16 atoms, 128 k-points, spin-polarised, light settings) on 4 vCPUs, summing to 3.3 min.", "r²SCAN relaxation, 2 runs (8 atoms): 11 s (288 k-points, 5 steps) and 53 s (540 k-points, 4 steps) on 4 vCPUs.", "r²SCAN single point with band energies (8 atoms, 288 k-points, bands at 192 k-points): 34 s on 4 vCPUs (Intel Xeon Platinum 8488C).", "Together these used 21 vCPU-minutes."]}}